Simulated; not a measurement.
{"formula": "Y2O2(SO4)", "space_group": "I-42m", "property": "refractive index and optical absorption", "method": {"name": "r²SCAN by independent particles, moved to HSE06's gap, without excitons, local fields, phonons or spin–orbit coupling", "program": "dft", "known_error": "In our tests on 54 crystals with direct gaps over 1.2 eV, it missed the refractive index measured below the gap by 3% on average, while Abbe numbers were about a quarter too high, and absorption near the edge was often only half the measured."}, "notes": ["The onsets share the error of HSE06's gap. In our tests on 19 crystals other than halides to which it gave over 6 eV, HSE06 missed the measured gap, mostly an edge of absorption, by 0.65 eV on average, and was usually too narrow.", "The remaining notes are on the crystal's structure and ground state.", "The gap in r²SCAN is typically 20 to 30% too narrow, by our tests."], "caution": "The crystal's structure or ground state is in some doubt; see the notes after the results.", "values": {"refractive_index_at_long_wavelengths": 1.79, "electronic_permittivity": 3.21, "refractive_index_at_589_nm": 1.81, "refractive_index_at_589_nm_by_polarisation": {"across c": 1.83, "along c": 1.78}, "birefringence_at_long_wavelengths": 0.047, "birefringence_at_589_nm": 0.05, "abbe_number": 59, "onset_of_direct_absorption_at_1_per_μm_eV": 7.22, "onset_above_band_gap_eV": 0.18, "onset_of_direct_absorption_at_10_per_μm_eV": 7.39, "direct_absorption_at_589_nm_per_μm": 0, "efficiency_of_an_ideal_solar_cell_0.5_μm_thick_by_direct_absorption_percent": 0.0}, "structure": {"cell": {"a": 4.005, "c": 14.234}, "sites": [["Y", "4e", 0, 0, 0.3239], ["S", "2a", 0, 0, 0], ["O", "4d", 0, 0.5, 0.25], ["O", "8i", 0.2092, 0.2092, 0.0613]], "relaxed_in": "r²SCAN", "starting_structure": "a guess, made by putting other elements into another crystal's structure, and relaxing or resizing it with learned potentials"}, "ground_state": {"method": "r²SCAN", "program": "dft", "energy_above_hull_meV_per_atom": 61, "magnetic_order": "none"}, "notes_on_the_results": {"notes": ["Every transition is moved up by 1.11 eV, which makes the least direct gap 7.21 eV, as in HSE06. The band gap in HSE06 is 7.04 eV, and without phonons nothing is absorbed between the two.", "The transition across r²SCAN's least direct gap, at Γ, is allowed: its Kane energy 2|p|²/m is 1.24 eV, as a mean over polarisations (1.9 across c and 0.00 along c). That is summed over the 2 transitions within about 0.03 eV of the lowest.", "Some polarisation reaches 1 per μm at 7.21 eV, and at 7.45 eV all of them do, a spread of 0.24 eV. By axis, it is first reached at 7.21 eV across c and 7.45 eV along c.", "Up to 14 eV, the mean ε₂, smoothed by 0.1 eV, has peaks of 6.2 at 10.2 eV and 5.4 at 11.1 eV.", "The remaining notes are on the crystal's structure and ground state.", "The crystal lies 61 meV per atom above another structure of this formula, one built by analogy with a form of La₂SO₆, in space group C2/c."]}, "run_times": {"this_property": ["HSE06 single point with band energies (9 atoms, 75 k-points, bands at 5 k-points): 10 s on 16 vCPUs (AMD EPYC).", "r²SCAN single point with independent-particle optics (9 atoms, 147 k-points, 70 bands, k·p interpolation between the k-points): 36 s on 4 vCPUs (AMD EPYC).", "r²SCAN single point with independent-particle optics (9 atoms, 147 k-points, 1 k-point for the optics, 29 empty bands): 11 s on 4 vCPUs (AMD EPYC).", "Together these used 5.8 vCPU-minutes."]}}